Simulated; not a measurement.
{"formula": "Co2PtSb6", "space_group": "P-31m", "property": "orbital make-up of the electronic states", "method": {"name": "r²SCAN, with Löwdin's projections of the states", "program": "our DFT code", "known_error": "In our tests on 61 crystals, our DFT code and VASP agreed within 0.05 eV on a centre and 1 point on a share nine times in ten, but another choice of orbitals often changes a share by 10 to 60% of itself, and typically moves a centre by 0.1 eV, or by 0.3 for an early metal's d and 0.7 for a metal's p."}, "notes": ["Our DFT code projects the states on free atoms' orbitals, made orthogonal by Löwdin's method, and our own script averages over energy, so counts and shares are approximate.", "A shell's centre is the mean energy of the middle 80% of its filled states, over all its element's atoms, and its marks are the means around their 10% and 90% points. Its count includes its share of the bonds, so a formally empty shell has one too.", "Energies are from the Fermi level, and states are counted down to −12 eV, or −17 for Sb 5s and Sb 5p. A shell may have gaps between its marks, so its centre is a mean and needn't be a level. Weight in a distant band can pull a mark far out, and the centre too.", "Densities of states are of both spins, and are converged to about 5%, except beside narrow peaks and in dips. Those at the Fermi level are averaged over about 0.1 eV, so beside a steep edge they take in its tail.", "The rest of the states lies in shells that aren't named, such as most elements' outer s, or in no orbital, as between the atoms. Most metals' empty p shells aren't projected on, so their neighbours' counts and shares take in part of that weight.", "These states are calculated without spin–orbit coupling, which would split Pt 5d and Sb 5p.", "The remaining notes are on the crystal's structure and ground state.", "r²SCAN puts the magnetic metals Cr, Fe and Co too low in energy beside many of their compounds, so one that has been made can seem unstable, most of all where that element is among its competing phases."], "structure": {"cell": {"a": 6.636, "c": 5.114}, "sites": [["Co", "2c", "1/3", "2/3", 0], ["Pt", "1b", 0, 0, 0.5], ["Sb", "6k", 0.359, 0, 0.2547]], "relaxed_in": "r²SCAN", "starting_structure": "a calculated one from the Alexandria database"}, "values": {"filled_shells": {"Co 3d": {"electrons_per_atom": 8.1, "centre_eV": -1.57, "lower_mark_eV": -3.2, "upper_mark_eV": -0.5}, "Pt 5d": {"electrons_per_atom": 9.0, "centre_eV": -3.79, "lower_mark_eV": -5.7, "upper_mark_eV": -2.2}, "Sb 5s": {"electrons_per_atom": 1.7, "centre_eV": -9.21, "lower_mark_eV": -11.4, "upper_mark_eV": -4.3}, "Sb 5p": {"electrons_per_atom": 3.3, "centre_eV": -3.1, "lower_mark_eV": -7.0, "upper_mark_eV": -0.7}}, "states_at_the_fermi_level_per_eV_per_atom": 0.48, "mean_states_per_eV_per_atom_in_ranges_from_the_fermi_level": {"−1.5 to 0 eV": 1.02, "−0.3 to 0 eV": 0.58, "0 to 0.3 eV": 0.4, "0 to 1.5 eV": 0.29}, "shares_at_the_fermi_level_percent": {"Sb 5p": 61, "Co 3d": 29, "Sb 5s": 3, "Pt 5d": 2, "the rest": 5}, "states_at_the_fermi_level_per_eV_per_atom_of_its_element": {"Co 3d": 0.64, "Pt 5d": 0.1, "Sb 5s": 0.02, "Sb 5p": 0.44}}, "ground_state": {"method": "r²SCAN", "program": "our DFT code", "energy_above_hull_meV_per_atom": 95, "magnetic_order": "none"}, "notes_on_the_results": {"notes": ["Within 1.5 eV of the Fermi level the density of states, per eV and atom and averaged over about 0.1 eV, is highest (1.66) at −1.25 eV. It stays above half of that from −2.48 to −0.33 eV, which reaches beyond those 1.5 eV. Within 1.5 eV of the Fermi level it is lowest (0.13) at +0.55 eV."]}, "run_times": {"this_property": ["Our DFT code, r²SCAN single point with density of states (9 atoms, 252 k-points, 1,872-point k-mesh for the density of states): 18 s on 16 vCPUs (AMD EPYC)."]}}